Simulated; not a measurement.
{"material": "HfO2 with Ho on 18.8% of the cation sites and compensating vacancies on 4.69% of the O sites, stress-free", "wanted": "its permittivity, stiffness and piezoelectric constants", "series": ["HfO2 with 6 X on cation sites and 3 anion vacancies, in a cell of 32 formula units, stress-free: the element X changes", "Fluorite oxides with 6 Ho on cation sites and 3 anion vacancies, in a cell of 32 formula units, stress-free: the host changes", "HfO2 with 2n Ho on cation sites and n anion vacancies, in a cell of 32 formula units, stress-free: the number n changes"], "method": "Plane-wave PAW DFT in our DFT code, at 0 K, in a neutral periodic cell of 32 formula units, Hf26Ho6O61, with a smooth cutoff centred at 570 eV (510 in HSE06). Structures were searched with the learned potential PET-MAD, and relaxed on the forces of r²SCAN+rVV10. The cations are in one fixed quasi-random arrangement. Vacancies and guest anions are on the lowest sites that a search of each stress-free phase found. The search for the tetragonal phase leans against forms in which Hf and Zr lose their eighth bond, so such a form can lie lower. The cell's edges are relaxed and its angles held, but for the monoclinic one. The 4f shell of Ho is held in the core. Values in r²SCAN, PBEsol, LDA and HSE06 are each relaxed again in that functional, on its own lattice. Gaps are between the last filled and the first empty level on four k-points that include Γ, after a search for lower electronic states. Optical permittivities and Born charges are by perturbation theory, on k-points that our DFT code refines. The ions' harmonic response, the stiffness and the Berry phases are by finite differences on the k-point (¼, ¼, ¼), and in HSE06 on those four points.", "definitions": "Permittivities are relative and at fixed strain, stiffnesses are at fixed field, and piezoelectric constants are the proper ones. All are those of one domain, with no part from moving walls, hopping defects or a change of phase. Axes 1, 2 and 3 are x, y and z, which lie along or near each cell's a, b and c. In the polar phase a is the long axis, and c points along the polarisation as counted from the fluorite structure. The tetragonal phase has a cell like the fluorite's, and its fourfold axis is that of its largest shift, which is usually a. d33f is along c, with the plane across it clamped. A mean is a third of the trace. The effective polar frequency is that at which one vibration with all the Born charges' strength would give the ions' part of the permittivity. The shifts are means along axis 3, for a field or a strain along it, and linearity is tested only there. Coordinations are Hoppe's effective ones.", "known_errors": ["Mean errors of r²SCAN+rVV10 against measurements at room temperature, with marks that were set beforehand: monoclinic and polar fluorites' static permittivity, 17% on 4 values (mark 25%); bulk yttria-stabilised zirconia's static permittivity, 21% on 4 values (mark 20%) and 44% on 1 change with doping, which misses; doped tetragonal and cubic films' static permittivity, 41% on 6 values (mark 25%), which misses; yttria-stabilised zirconia's optical permittivity, 9% on 1 value (mark 10%).", "For HfO2 and its alloys alone, the sizes were off by these amounts: static permittivity −31 to +145% (8 values).", "For ZrO2 and its alloys alone, the sizes were off by these amounts: static permittivity −11 to +27% (6 values); optical permittivity +9% (1 value).", "Laboratories differ by up to about half on these permittivities. Stiffnesses, piezoelectric constants, strained films and uncompensated vacancies weren't checked against measurements.", "Against denser k-meshes, in one or two doped cells, the semilocal permittivities, stiffnesses and e33 moved by 0.2% at most, and the shears' e by under 2%, but the one k-point splits tetragonal HfO2's two equal principal values by up to 6%.", "In 16 polar cells VASP, along our DFT code's patterns of shifts, differed on average by 2.9% in the ions' part of ε33, 3.7% in e33 and 0.6% in C33.", "In 3 doped hafnias, the standard deviation between two or three quasi-random arrangements was 0 to 2% in the monoclinic phase's mean static permittivity, 1 to 5% in the polar one's, 18 to 39% in the tetragonal one's and 7 to 43% in e33.", "In 5 doped zirconias, the standard deviation between two or three quasi-random arrangements was 0 to 1% in the monoclinic phase's mean static permittivity, 1 to 10% in the polar one's, 2 to 7% in the tetragonal one's and 3 to 32% in e33."], "doubts": ["Some of these results are doubtful; see the notes after them."], "phases": {"polar orthorhombic (Pca2₁)": {"mean_static_permittivity": {"r²SCAN+rVV10": 24.6, "r²SCAN": 24.8, "PBEsol": 27.4, "HSE06": 24.1}, "static_permittivity_11_22_33": {"r²SCAN+rVV10": [20.7, 23.5, 29.7], "r²SCAN": [21.1, 24.3, 28.9], "PBEsol": [22.3, 25.6, 34.3], "HSE06": [20.3, 23.4, 28.7]}, "mean_optical_permittivity": {"r²SCAN+rVV10": 4.57, "r²SCAN": 4.54, "PBEsol": 4.95, "HSE06": 4.27}, "e33_C_per_m2": {"r²SCAN+rVV10": -0.17, "r²SCAN": -0.13, "PBEsol": 0.06, "HSE06": -0.1}, "e31_C_per_m2": {"r²SCAN+rVV10": 0.64, "r²SCAN": 0.21, "PBEsol": 1.15, "HSE06": 0.23}, "e32_C_per_m2": {"r²SCAN+rVV10": -0.06, "r²SCAN": -0.19, "PBEsol": 0.25, "HSE06": -0.13}, "e15_C_per_m2": {"r²SCAN+rVV10": 0.31, "r²SCAN": 0.23, "PBEsol": 0.34, "HSE06": 0.22}, "e24_C_per_m2": {"r²SCAN+rVV10": 0.66, "r²SCAN": 0.66, "PBEsol": 0.73, "HSE06": 0.6}, "d33_pm_per_V": {"r²SCAN+rVV10": -1.1, "r²SCAN": -0.5, "PBEsol": -1.1, "HSE06": -0.4}, "d31_pm_per_V": {"r²SCAN+rVV10": 2.5, "r²SCAN": 0.9, "PBEsol": 4.2, "HSE06": 0.9}, "d32_pm_per_V": {"r²SCAN+rVV10": -0.5, "r²SCAN": -0.7, "PBEsol": -0.2, "HSE06": -0.5}, "d15_pm_per_V": {"r²SCAN+rVV10": 5.0, "r²SCAN": 4.1, "PBEsol": 6.3, "HSE06": 4.0}, "d24_pm_per_V": {"r²SCAN+rVV10": 8.8, "r²SCAN": 9.1, "PBEsol": 10.6, "HSE06": 8.1}, "d33f_pm_per_V": {"r²SCAN+rVV10": -0.45, "r²SCAN": -0.35, "PBEsol": 0.15, "HSE06": -0.25}, "C11_C22_C33_GPa": {"r²SCAN+rVV10": [353, 409, 407], "r²SCAN": [341, 400, 399], "PBEsol": [329, 390, 390], "HSE06": [337, 401, 401]}, "C23_C13_C12_GPa": {"r²SCAN+rVV10": [138, 120, 130], "r²SCAN": [133, 112, 124], "PBEsol": [133, 113, 121], "HSE06": [130, 106, 118]}, "C44_C55_C66_GPa": {"r²SCAN+rVV10": [76, 63, 85], "r²SCAN": [75, 60, 82], "PBEsol": [70, 56, 79], "HSE06": [76, 59, 80]}, "Hill_bulk_and_shear_moduli_GPa": {"r²SCAN+rVV10": [215, 93], "r²SCAN": [207, 90], "PBEsol": [203, 86], "HSE06": [203, 90]}, "gap_eV": {"r²SCAN+rVV10": 4.39, "r²SCAN": 4.43, "PBEsol": 3.92, "HSE06": 5.54}, "lattice_constants_A": {"r²SCAN+rVV10": [5.207, 5.096, 5.12], "r²SCAN": [5.225, 5.108, 5.133], "PBEsol": [5.201, 5.092, 5.116], "HSE06": [5.224, 5.111, 5.135]}, "no_value": {"LDA": "It relaxed to a structure nearer to the tetragonal phase. It ended 0.30 Å rms from the pure tetragonal phase, with 0 atoms over 0.7 Å from its sites, and 26% of the way to the polar phase."}, "what_explains_them_in_r²SCAN+rVV10": {"volume_per_cation_site_A3": 33.96, "density_g_per_cm3": 10.095, "by_element": {"Ho": {"coordination": 7.0, "bond_A": 2.301, "bader_charge_e": 2.21, "mean_born_charge_e": 3.94, "shift_against_O_pm_per_MV_per_cm": 1.58, "shift_against_O_pm_per_percent_of_strain": -0.58}, "Hf": {"coordination": 6.5, "bond_A": 2.126, "bader_charge_e": 2.72, "mean_born_charge_e": 5.12, "shift_against_O_pm_per_MV_per_cm": 1.17, "shift_against_O_pm_per_percent_of_strain": -0.19}, "O": {"coordination": 3.4, "bond_A": 2.149, "bader_charge_e": -1.38, "mean_born_charge_e": -2.57}}, "largest_shear_stress_that_the_held_shape_leaves_GPa": 1.9, "anions'_mean_polar_shift_A": 0.168, "vacancies'_and_guest_anions'_sites": [{"what": "anion vacancy", "bonded_sites": ["Hf", "Ho", "Ho"], "nearest_dopant_A": 2.0, "nearest_vacancy_A": 6.4}, {"what": "anion vacancy", "bonded_sites": ["Hf", "Hf", "Hf"], "nearest_dopant_A": 4.2, "nearest_vacancy_A": 3.0}, {"what": "anion vacancy", "bonded_sites": ["Hf", "Hf", "Hf"], "nearest_dopant_A": 3.7, "nearest_vacancy_A": 3.0}], "effective_polar_frequency_per_cm": 266, "ions'_part_of_the_permittivity_33": {"linear": 25.2, "between fields of ±1 MV/cm": 26.8}, "with_the_ions_clamped": {"e33_C_per_m2": 0.36, "C33_GPa": 441}, "ions'_part_of_e33_C_per_m2": {"linear": -0.53, "between strains of ±0.5%": -0.54}}}, "tetragonal (P4₂/nmc)": {"mean_static_permittivity": {"r²SCAN+rVV10": 28.8, "r²SCAN": 29.2, "PBEsol": 31.2, "LDA": 29.8, "HSE06": 27.9}, "static_permittivity's_principal_values": {"r²SCAN+rVV10": [24.9, 26.2, 35.3], "r²SCAN": [26.0, 27.0, 34.5], "PBEsol": [26.6, 28.5, 38.4], "LDA": [24.7, 30.4, 34.3], "HSE06": [24.9, 25.6, 33.1]}, "mean_optical_permittivity": {"r²SCAN+rVV10": 4.61, "r²SCAN": 4.58, "PBEsol": 4.99, "LDA": 5.02, "HSE06": 4.31}, "Hill_bulk_and_shear_moduli_GPa": {"r²SCAN+rVV10": [211, 82]}, "gap_eV": {"r²SCAN+rVV10": 4.69, "r²SCAN": 4.72, "PBEsol": 4.14, "LDA": 4.1, "HSE06": 5.89}, "lattice_constants_A": {"r²SCAN+rVV10": [5.138, 5.115, 5.106], "r²SCAN": [5.156, 5.128, 5.12], "PBEsol": [5.133, 5.111, 5.102], "LDA": [5.082, 5.069, 5.056], "HSE06": [5.153, 5.129, 5.121]}, "share_of_Hf_and_Zr_with_eight_bonds_of_those_that_vacancies_allow": {"r²SCAN+rVV10": 0.49, "r²SCAN": 0.43, "PBEsol": 0.49, "LDA": 0.49, "HSE06": 0.43}, "note": "In r²SCAN+rVV10 it's nearer to the cubic phase than to the tetragonal one.", "what_explains_them_in_r²SCAN+rVV10": {"volume_per_cation_site_A3": 33.55, "density_g_per_cm3": 10.217, "by_element": {"Ho": {"coordination": 7.2, "bond_A": 2.316, "bader_charge_e": 2.22, "mean_born_charge_e": 3.95, "shift_against_O_pm_per_MV_per_cm": 1.4}, "Hf": {"coordination": 6.7, "bond_A": 2.135, "bader_charge_e": 2.73, "mean_born_charge_e": 5.21, "shift_against_O_pm_per_MV_per_cm": 1.39}, "O": {"coordination": 3.5, "bond_A": 2.158, "bader_charge_e": -1.38, "mean_born_charge_e": -2.61}}, "largest_shear_stress_that_the_held_shape_leaves_GPa": 1.0, "anions'_mean_tetragonal_shift_along_a_b_c_A": [0.08, 0.02, 0.02], "vacancies'_and_guest_anions'_sites": [{"what": "anion vacancy", "bonded_sites": ["Hf", "Hf", "Hf", "Ho"], "nearest_dopant_A": 2.2, "nearest_vacancy_A": 3.6}, {"what": "anion vacancy", "bonded_sites": ["Hf", "Hf", "Hf", "Ho"], "nearest_dopant_A": 2.2, "nearest_vacancy_A": 3.6}, {"what": "anion vacancy", "bonded_sites": ["Hf", "Hf", "Hf", "Ho"], "nearest_dopant_A": 2.2, "nearest_vacancy_A": 5.7}], "effective_polar_frequency_per_cm": 245, "ions'_part_of_the_permittivity_33": {"linear": 23.1, "between fields of ±1 MV/cm": 33.1}}}, "monoclinic (P2₁/c)": {"mean_static_permittivity": {"r²SCAN+rVV10": 16.6, "r²SCAN": 17.1, "PBEsol": 17.5, "LDA": 16.7, "HSE06": 16.5}, "static_permittivity's_principal_values": {"r²SCAN+rVV10": [14.8, 17.1, 18.0], "r²SCAN": [15.2, 17.5, 18.5], "PBEsol": [15.6, 18.0, 19.1], "LDA": [14.9, 17.1, 18.2], "HSE06": [14.8, 16.9, 17.8]}, "mean_optical_permittivity": {"r²SCAN+rVV10": 4.41, "r²SCAN": 4.38, "PBEsol": 4.76, "LDA": 4.79, "HSE06": 4.11}, "Hill_bulk_and_shear_moduli_GPa": {"r²SCAN+rVV10": [185, 90]}, "gap_eV": {"r²SCAN+rVV10": 4.26, "r²SCAN": 4.31, "PBEsol": 3.77, "LDA": 3.74, "HSE06": 5.38}, "lattice_constants_A": {"r²SCAN+rVV10": [5.31, 5.169, 5.199], "r²SCAN": [5.334, 5.188, 5.209], "PBEsol": [5.313, 5.171, 5.198], "LDA": [5.258, 5.124, 5.156], "HSE06": [5.34, 5.199, 5.208]}, "what_explains_them_in_r²SCAN+rVV10": {"angles_deg": [90.0, 90.0, 98.6], "volume_per_cation_site_A3": 35.27, "density_g_per_cm3": 9.719, "by_element": {"Ho": {"coordination": 6.6, "bond_A": 2.276, "bader_charge_e": 2.2, "mean_born_charge_e": 3.87, "shift_against_O_pm_per_MV_per_cm": 0.55}, "Hf": {"coordination": 6.4, "bond_A": 2.116, "bader_charge_e": 2.71, "mean_born_charge_e": 5.04, "shift_against_O_pm_per_MV_per_cm": 0.51}, "O": {"coordination": 3.3, "bond_A": 2.137, "bader_charge_e": -1.37, "mean_born_charge_e": -2.53}}, "largest_shear_stress_that_the_held_shape_leaves_GPa": 1.0, "vacancies'_and_guest_anions'_sites": [{"what": "anion vacancy", "bonded_sites": ["Hf", "Ho", "Ho"], "nearest_dopant_A": 2.0, "nearest_vacancy_A": 5.5}, {"what": "anion vacancy", "bonded_sites": ["Hf", "Hf", "Hf"], "nearest_dopant_A": 3.8, "nearest_vacancy_A": 5.2}, {"what": "anion vacancy", "bonded_sites": ["Hf", "Hf", "Hf"], "nearest_dopant_A": 3.6, "nearest_vacancy_A": 5.2}], "effective_polar_frequency_per_cm": 334, "ions'_part_of_the_permittivity_33": {"linear": 12.6, "between fields of ±1 MV/cm": 12.6}}}}, "changes": {"from": "HfO2, stress-free", "the polar phase's mean static permittivity": {"r²SCAN+rVV10": 3.7, "r²SCAN": 3.2, "PBEsol": 5.1, "HSE06": 3.3, "methods_agree_on_the_sign": "yes"}, "the polar phase's e33, in C/m²": {"r²SCAN+rVV10": 1.23, "r²SCAN": 1.14, "PBEsol": 1.4, "HSE06": 1.2, "methods_agree_on_the_sign": "yes"}, "the polar phase's d33 with its plane clamped, in pm/V": {"r²SCAN+rVV10": 2.97, "r²SCAN": 2.75, "PBEsol": 3.57, "HSE06": 2.86, "methods_agree_on_the_sign": "yes"}, "the tetragonal phase's mean static permittivity": {"r²SCAN+rVV10": -50.8, "r²SCAN": -92.9, "PBEsol": -54.2, "LDA": -26.4, "HSE06": -53.4, "methods_agree_on_the_sign": "yes"}, "the monoclinic phase's mean static permittivity": {"r²SCAN+rVV10": -0.7, "r²SCAN": -0.5, "PBEsol": -0.7, "LDA": -0.8, "HSE06": -0.5, "methods_agree_on_the_sign": "yes"}}, "r²SCAN+rVV10_structure_of_the_polar_phase": {"cell_A": [[10.414, 0.0, 0.0], [0.0, 10.191, 0.0], [0.0, 0.0, 10.239]], "fractional_positions": {"Ho": "0.9979 0.0058 0.0018; 0.7620 0.4879 0.7345; 0.4863 0.7672 0.7318; 0.5018 0.5000 0.4946; 0.5005 0.2480 0.2465; 0.2682 0.4940 0.7496", "Hf": "0.9866 0.9855 0.5139; 0.0152 0.7477 0.7528; 0.0182 0.7529 0.2548; 0.9814 0.4974 0.9993; 0.9922 0.4819 0.4961; 0.0151 0.2600 0.7555; 0.9894 0.2554 0.2402; 0.7631 0.9865 0.7528; 0.7764 0.9889 0.2628; 0.7456 0.7729 0.0178; 0.7392 0.7505 0.5090; 0.7607 0.4880 0.2542; 0.7323 0.2641 0.0007; 0.7289 0.2477 0.5000; 0.4912 0.9941 0.9892; 0.5045 0.9921 0.4834; 0.5176 0.7550 0.2438; 0.4857 0.4937 0.0038; 0.5140 0.2557 0.7571; 0.2419 0.9933 0.7615; 0.2672 0.9851 0.2365; 0.2337 0.7526 0.9979; 0.2371 0.7673 0.5001; 0.2624 0.4985 0.2454; 0.2376 0.2654 0.0140; 0.2466 0.2650 0.4994", "O": "0.8614 0.8572 0.8798; 0.8818 0.8484 0.6313; 0.8765 0.8519 0.3841; 0.8857 0.8596 0.1373; 0.9134 0.6025 0.8384; 0.8456 0.5901 0.5592; 0.9388 0.5807 0.3173; 0.8165 0.5994 0.0806; 0.8731 0.3450 0.8758; 0.8899 0.3432 0.6175; 0.8587 0.3507 0.3725; 0.8796 0.3687 0.1209; 0.9258 0.0913 0.8099; 0.8221 0.0846 0.5769; 0.9337 0.0966 0.3507; 0.8419 0.1238 0.1144; 0.6186 0.8748 0.8779; 0.6323 0.8953 0.6158; 0.6246 0.8723 0.3739; 0.6435 0.9032 0.1305; 0.6217 0.6378 0.6277; 0.6723 0.6395 0.3468; 0.5774 0.6627 0.0720; 0.6162 0.3915 0.8788; 0.6328 0.3661 0.6234; 0.6241 0.3749 0.3708; 0.6330 0.3949 0.1235; 0.6746 0.1467 0.8315; 0.5560 0.1462 0.5855; 0.6493 0.1164 0.3522; 0.5846 0.1495 0.0665; 0.3498 0.8667 0.8764; 0.3662 0.9170 0.6093; 0.3762 0.8577 0.3634; 0.3922 0.8649 0.1198; 0.4423 0.5926 0.8422; 0.3543 0.6405 0.5898; 0.4283 0.5974 0.3071; 0.3195 0.5973 0.0772; 0.3707 0.3454 0.8842; 0.3793 0.3383 0.6244; 0.3526 0.3778 0.3766; 0.3739 0.3686 0.1261; 0.4160 0.0919 0.8218; 0.3497 0.1146 0.3860; 0.3491 0.1069 0.0983; 0.1114 0.8838 0.8704; 0.1285 0.8789 0.6297; 0.1221 0.9050 0.3761; 0.1431 0.8768 0.1286; 0.1669 0.6518 0.8421; 0.0885 0.6419 0.5837; 0.1788 0.6549 0.3390; 0.0690 0.6528 0.0853; 0.1143 0.3851 0.8815; 0.1301 0.3822 0.6197; 0.1111 0.3475 0.3740; 0.1236 0.3921 0.1271; 0.1604 0.1400 0.8735; 0.1246 0.1259 0.5993; 0.1188 0.1351 0.1518"}}, "notes_on_the_results": {"doubts": ["In every method the polar cell lies 40 to 42% of the way from the pure phase to the tetragonal phase, so its piezoelectric constants can be far from an undistorted one's.", "In every method the tetragonal cell has distorted with the cell's own period, and only 43 to 49% of the Hf and Zr that could have eight bonds keep them. That can halve its permittivity.", "The tetragonal phase's ions don't respond linearly to fields of ±1 MV/cm in r²SCAN+rVV10, so its linear values may hold only for much smaller ones."]}, "run_times": ["one phase's search with PET-MAD, and its r²SCAN+rVV10 relaxations in our DFT code, 6 runs (93 atoms): 1,071 to 5,525 s each on 8 vCPUs (AMD EPYC, Intel Xeon).", "r²SCAN+rVV10 relaxations and responses to fields and strains, for 3 phases, in our DFT code (93 atoms): 5,598 s on 16 vCPUs (AMD EPYC 9755).", "the phases relaxed again in r²SCAN, in our DFT code, with steps from PET-MAD (93 atoms): 377 s on 8 vCPUs (Intel Xeon).", "r²SCAN relaxations and responses to fields and strains, for 3 phases, in our DFT code (93 atoms): 3,367 s on 16 vCPUs (AMD EPYC 9755).", "the phases relaxed again in PBEsol, in our DFT code, with steps from PET-MAD (93 atoms): 341 s on 8 vCPUs (Intel Xeon).", "PBEsol relaxations and responses to fields and strains, for 3 phases, in our DFT code (93 atoms): 2,272 s on 16 vCPUs (AMD EPYC 9755).", "the phases relaxed again in LDA, in our DFT code, with steps from PET-MAD (93 atoms): 368 s on 8 vCPUs (AMD EPYC 9755).", "LDA relaxations and responses to fields and strains, for 2 phases, in our DFT code (93 atoms): 919 s on 16 vCPUs (AMD EPYC 9755).", "HSE06 relaxations and responses to fields and strains, for 3 phases, in our DFT code (93 atoms): 524 s on one H100."]}